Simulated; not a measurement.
{"formula": "HfTi2Rh5", "space_group": "Pbam", "property": "optical response and colour of a metal", "method": {"name": "r²SCAN", "program": "dft", "known_error": "In our tests on 21 metals, its reflectance near 633 nm missed the measured one by 4 percentage points in the median, but by 19 to 28 in copper, TiN and AuAl₂, and in an earlier test by 38 in VN."}, "notes": ["The spectrum is that of independent particles, without local fields or spin–orbit coupling. The free electrons' damping isn't calculated, but taken as 0.1 eV. The transitions between bands are smeared by 0.1 eV, and their lifetimes, which would smooth peaks and dips, are left out.", "A reflectance is a flat surface's at normal incidence, and the colour is that of its mirror reflection in daylight. They and ε are means over polarisations. The film is free-standing and has that mean ε, and the sunlight is AM1.5G. The sphere is far smaller than the wavelength, and a value for a range is a mean over photon energy.", "The lowest plasmon is taken as the first energy at which ε₁ rises through zero with an ε₂ under 2, or under 5 if that zero is sharp. The strongest peak of energy loss can lie far higher. Over 8 eV ε₁ often grazes zero, so the plasmon can be many eV wide, and another zero could have counted. Its energy hasn't been tested against measurement."], "structure": {"cell": {"a": 5.46, "b": 10.633, "c": 4.144}, "sites": [["Hf", "2a", 0, 0, 0], ["Ti", "4h", 0.1582, 0.3535, 0.5], ["Rh", "2c", 0, 0.5, 0], ["Rh", "4g", 0.1007, 0.7588, 0], ["Rh", "4h", 0.1975, 0.1121, 0.5]], "relaxed_in": "r²SCAN", "starting_structure": "a calculated one from the Alexandria database"}, "values": {"unscreened_plasma_energy_of_free_electrons_eV": 2.97, "least_unscreened_plasma_energy_over_polarisations_eV": 2.76, "polarisation_of_plasmon_and_onset": "along c", "lowest_plasmon_eV": 10.85, "interband_onset_eV": null, "reflectance_percent": {"450 nm": 59, "550 nm": 56, "633 nm": 58, "650 nm": 58}, "permittivity_at_633_nm": {"ε1": 6.9, "ε2": 31}, "interband_ε2": {"0.5 eV": 47, "0.75 eV": 54, "1 eV": 43, "1.25 eV": 40, "1.5 eV": 34, "2 eV": 31, "3 eV": 25, "5 eV": 12}, "colour_CIELAB": {"L*": 80, "a*": 2, "b*": -2, "C*": 2}, "sunlight_absorbed_by_an_opaque_piece_percent": 41, "daylight_through_a_10_nm_film_percent": 15, "width_of_hyperbolic_range_eV": 0.0, "absorption_of_a_small_sphere_in_water_um2_per_um3": {"400 to 700 nm": 8.7, "700 to 1350 nm": 3.4}, "mean_interband_ε2_from_800_to_2500_nm": 44}, "ground_state": {"method": "r²SCAN", "program": "dft", "energy_above_hull_meV_per_atom": 70, "magnetic_order": "none"}, "notes_on_the_results": {"notes": ["The free electrons' plasma energy is 2.97 eV (2.8 along a, 2.9 along b and 3.2 along c). The plasmon is given for light polarised along c, where the crystal conducts best. That polarisation's ε₁ first rises through zero at 0.59 eV, but with an ε₂ of 52 that is too damped to count as a plasmon. The lowest zero that is sharp, or has little loss, is the plasmon at 10.85 eV.", "For light polarised along c, the ε₂ of the transitions between bands is already over 1 at 0.3 eV, the lowest energy that is looked at, so no onset is given. A clear window, in which it stays under 1 just above the plasmon, is looked for only where the plasmon lies under 5 eV.", "At 633 nm, depending on the polarisation, it reflects 58% along a, 55% along b and 60% along c, a contrast of 5 points.", "The absorption of a small sphere of it in water has no strong, clear peak between 0.5 and 5 eV, but rises to 41 μm² per μm³ by 5 eV. The sphere's plasmon needs ε₁ near −3.5 and a small ε₂.", "From 2.64 eV to 3.09 eV, ε₁ is negative for one polarisation and positive for another, and that is the widest of several such stretches. But to count as hyperbolic it has to be larger in size than ε₂ in both, and no such range is 0.05 eV wide. Within that stretch it comes nearest at 2.78 eV, where ε is 3.8 + 27i along a, 0.48 + 27i along b and −4.2 + 30i along c."]}, "run_times": {"this_property": ["r²SCAN single point with independent-particle optics (16 atoms, 252 k-points, 126-point k-mesh for the optics, 290 bands, k·p interpolation between the k-points): 15 min on 4 vCPUs (Intel Xeon)."]}}